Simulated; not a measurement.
{"formula": "Sr2CeCrO6", "space_group": "P2_1/c", "property": "Bader charges", "method": {"name": "r²SCAN+U (U = 1 eV on Ce and 1 eV on Cr), with Bader's analysis of the density", "program": "our DFT code", "known_error": "In our tests on over 100 crystals, our DFT code's and VASP's mean charges of an element differed by 0.01 e in the median, and by about 0.3 e at most, in perchlorates, where our DFT code's match a calculation with all the electrons."}, "notes": ["A Bader charge is not an oxidation state: in a salt it's usually smaller, and in an alloy it also counts how the atoms share the space.", "Our own script averages the atoms' charges, and gives any maximum of the density on a bond between two like atoms of a non-metal or metalloid to those atoms.", "The remaining notes are on the crystal's structure and ground state.", "r²SCAN+U can choose the wrong magnetic order, or give one to a crystal that really has none."], "caution": "The crystal's structure or ground state is in some doubt; see the notes after the results.", "structure": {"cell": {"a": 5.79, "b": 5.774, "c": 9.939, "beta": 125.34}, "sites": [["Sr", "4e", 0.2595, 0.0269, 0.7515], ["Ce", "2a", 0, 0, 0], ["Cr", "2d", 0.5, 0, 0.5], ["O", "4e", 0.2012, 0.0138, 0.2713], ["O", "4e", 0.2732, 0.7104, 0.0383], ["O", "4e", 0.3389, 0.2408, 0.0379]], "relaxed_in": "r²SCAN+U (U = 1 eV on Ce and 1 eV on Cr)", "starting_structure": "a calculated one from the Alexandria database"}, "values": {"mean_charges_e": {"Sr": 1.62, "Ce": 2.3, "Cr": 2.1, "O": -1.27}, "mean_basin_volumes_Å3": {"Sr": 16.4, "Ce": 14.9, "Cr": 6.8, "O": 13.5}}, "ground_state": {"method": "r²SCAN+U", "program": "our DFT code", "energy_above_hull_meV_per_atom": 71, "magnetic_order": "ferromagnetic"}, "notes_on_the_results": {"notes": ["The remaining notes are on the crystal's structure and ground state.", "Learned potentials relaxed some other structures of this formula and put them higher, and DFT didn't calculate them, so one may still be lower.", "In our tests on oxides of tetravalent or pentavalent Cr, so narrow a gap in r²SCAN with a U was typically a quarter of HSE06's. So it may be several times too narrow, though the only one that we could set against measurement was too wide."]}, "run_times": {"this_property": ["Our DFT code, r²SCAN+U single point with Bader charges (20 atoms, 192 k-points, spin-polarised): 97 s on 16 vCPUs (Intel Xeon)."]}}